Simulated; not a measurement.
{"formula": "Ra2CrPuO6", "space_group": "Fm-3m", "property": "effective masses", "method": {"name": "r²SCAN+U without spin–orbit coupling or phonons, as the bare bands' conductivity masses, averaged over each edge's carriers at 300 K", "program": "The DFT code and BoltzTraP2 26.3.1", "known_error": "We have no test on magnets or on bands as narrow as its electrons', whose masses depend strongly on the functional and the U, and whose real carriers often hop as small polarons."}, "notes": ["The distance to the next band is the least at one k-point, among the states within 0.1 eV of the edge.", "A density-of-states mass is that of one band with both spins which would hold as many carriers.", "The moments are held in their order, which a real crystal may have lost at 300 K. Another order, even of nearly the same energy, can halve or double a heavy mass.", "Values are capped at 50 mₑ. A heavier mass is only rough, and the interpolation's noise can make it far too light.", "These masses can depend strongly on the U, and with the same U two codes differed by a quarter in one of our tests. Real carriers in such a crystal may hop as small polarons, which are left out.", "In reality an actinide's 5f bands are much changed by spin–orbit coupling and by correlation, which are left out, so the figures for any edge that is made of them are only a rough guide.", "The remaining notes are on the crystal's structure and ground state.", "Nearly all the compounds of Ra from which the hull is built are copies of like elements' compounds, so a missing competing phase is likelier than usual.", "A partly filled 5f shell has several states in r²SCAN, and a calculation can end in one that is up to 0.1 eV per atom above the lowest, with another gap and another ranking of the magnetic orders.", "r²SCAN puts the filled 5f levels of plutonium too high and the empty ones too low, so the real gap may be much wider than r²SCAN's, as it was by 1.5 to 2 eV in our tests of three dioxides.", "r²SCAN+U can choose the wrong magnetic order, or give one to a crystal that really has none."], "caution": "Some of these results are doubtful; see the notes after them.", "structure": {"cell": {"a": 8.385}, "sites": [["Ra", "8c", 0.25, 0.25, 0.25], ["Cr", "4a", 0, 0, 0], ["Pu", "4b", 0.5, 0.5, 0.5], ["O", "24e", 0.2437, 0, 0]], "relaxed_in": "r²SCAN+U (U = 1 eV on Cr)", "starting_structure": "a guess, made by putting other elements into another crystal's structure, with its cell estimated from like compounds, by learned potentials and a fit to DFT's volumes"}, "values": {"electron_mass_mₑ": "over 50", "electron_density_of_states_mass_mₑ": 22, "effective_density_of_conduction_states_at_300_K_per_cm3": 2.6e+21, "conduction_bottom_at": "Γ", "distance_to_the_next_conduction_band_of_its_spin_eV": 0.5, "distance_to_the_conduction_bottom_of_the_other_spin_eV": 0.35, "hole_mass_mₑ": 2.7, "hole_density_of_states_mass_mₑ": 7.3, "effective_density_of_valence_states_at_300_K_per_cm3": 4.9e+20, "valence_top_at": "L", "distance_to_the_next_valence_band_of_its_spin_eV": 0.0, "distance_to_the_valence_top_of_the_other_spin_eV": 0.01}, "ground_state": {"method": "r²SCAN+U", "program": "dft", "energy_above_hull_meV_per_atom": 3, "magnetic_order": "ferrimagnetic"}, "notes_on_the_results": {"notes": ["Electrons, whose edge lies at Γ: 200 mₑ in all directions. Their density-of-states mass, that of one band with both spins which would hold as many carriers as all their valleys do, is 22.2 mₑ. At the edge's own wavevector, the next band of its spin lies 1.17 eV higher. Among the states within 0.1 eV of the edge, that vertical distance falls to about 0.50 eV. The other spin's edge lies about 0.35 eV higher.", "HSE06 puts the conduction bottom at L, so the electrons' masses may differ from these.", "HSE06 puts the valence top at X, so the holes' masses may differ from these.", "The gap of these bands, 1.03 eV, is well under HSE06's, 2.46, so their edges may be other states than the real ones, or have other shapes.", "The remaining notes are on the crystal's structure and ground state.", "The ground state's moments on plutonium are the spins alone, without the orbital moments that spin–orbit coupling brings. The real moments on plutonium, and their order, may be quite different, or they may vanish."]}, "run_times": {"this_property": ["r²SCAN+U single point with band energies (10 atoms, 7×7×7 k-mesh, bands at 20 k-points, spin-polarised): 48 s on 4 vCPUs (Intel Xeon).", "r²SCAN+U single point with band energies, 4 runs (10 atoms, 7×7×7 k-mesh, spin-polarised): from 17 s (bands at 132 k-points) to 29 s (bands at 320 k-points) on 16 vCPUs (Intel Xeon), summing to 96 s.", "BoltzTraP2, band interpolation and Boltzmann transport (10 atoms, 8 bands, 235 irreducible k-points): 9 s on 4 vCPUs (Intel Xeon).", "Together these used 29 vCPU-minutes."]}}